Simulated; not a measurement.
{"formula": "Rb2GeOSeS", "space_group": "C2/m", "property": "band gap", "method": {"name": "HSE06, without phonons or spin–orbit coupling, but for the values that name the coupling", "program": "dft", "known_error": "In our tests on 150 semiconductors to which it gave 1 to 4 eV, HSE06 missed the measured gap by 0.3 eV on average, and was up to about 1 eV too narrow in ionic ones."}, "notes": ["Coordinates of k are in the reciprocal axes of the conventional cell."], "structure": {"cell": {"a": 13.493, "b": 6.695, "c": 9.654, "beta": 129.08}, "sites": [["Rb", "4i", 0.0697, 0, 0.3324], ["Rb", "4i", 0.2686, 0, 0.1641], ["Ge", "4i", 0.3934, 0, 0.832], ["O", "4g", 0, 0.308, 0], ["Se", "4i", 0.403, 0, 0.6041], ["S", "4i", 0.2097, 0, 0.7704]], "relaxed_in": "r²SCAN+rVV10", "starting_structure": "a calculated one from the Open Quantum Materials Database"}, "values": {"band_gap_eV": 3.55, "gap_type": "indirect", "valence_top_at": "zone-boundary point k = (1, 0, 0)", "conduction_bottom_at": "Γ", "least_direct_gap_eV": 3.77, "least_direct_gap_at": "Γ", "band_gap_with_spin_orbit_eV": 3.53}, "ground_state": {"method": "r²SCAN+rVV10", "program": "dft", "energy_above_hull_meV_per_atom": 27, "band_gap_eV": 2.91, "magnetic_order": "none"}, "notes_on_the_results": {"notes": ["The gap with spin–orbit coupling is HSE06's, less the 0.02 eV that the coupling takes from the gap in r²SCAN on this structure."]}, "run_times": {"this_property": ["HSE06 single point with band energies (12 atoms, 36 k-points, bands at 3 k-points): 32 s on 16 vCPUs (Intel Xeon).", "r²SCAN single point, 2 runs (12 atoms): 13 s (36 k-points) and 30 s (120 k-points) on 4 vCPUs (Intel Xeon).", "r²SCAN single point with band energies (12 atoms, 36 k-points, bands at 75 k-points): 6 s on 16 vCPUs (AMD EPYC).", "r²SCAN single point with band energies (12 atoms, 36 k-points, bands at 10 k-points): 20 s on 4 vCPUs (Intel Xeon).", "r²SCAN+SOC single point with band energies (12 atoms, 36 k-points, with a search for the band edges over many further k-points): 13 s on 16 vCPUs (Intel Xeon).", "Together these used 18 vCPU-minutes.", "Of these, the runs added for a study of the band edges with spin–orbit coupling (methods run: r²SCAN, r²SCAN+SOC) used 9.3 vCPU-minutes.", "A calculation may also rest on runs that weren't added for it."]}}